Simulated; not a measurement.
{"formula": "Gd2WO6", "space_group": "P2_12_12_1", "property": "barrier to an ion's migration", "of": {"ion": "Gd", "charge": 3, "mechanism": "vacancy", "path": "the easiest that leads in all three directions"}, "method": {"name": "r²SCAN in a supercell, on paths from nudged elastic bands in the learned potential PET-OMat", "program": "The DFT code, with UPET 0.3.1 and ASE 3.30 for the paths", "known_error": ""}, "notes": ["The barrier is the least energy, above the lowest form of one isolated vacancy, at which the hops that were found join into one network in three directions. The energy to make the vacancy, its binding to other defects, and zero-point motion are left out.", "The potential's own figures and the size corrections come from structures that the learned potential PET-OMat relaxed and DFT didn't. The potential was trained on PBE, and has no notion of charge.", "Each energy has its own size correction, for the strain between the defect and its periodic copies, which the potential finds in a cell of 288 atoms. By a sum over point charges, the charge's interaction with its copies makes the barrier too high by about 3.1 eV divided by the static permittivity, which wasn't calculated.", "An element's sites are numbered in the order in which the structure lists them.", "The search follows a limited number of forms and hops, and can miss a lower path.", "Fixed settings of the search for hops, unless a run says otherwise: BFGS relaxes the defect's forms to 0.015 eV/Å or for 150 steps, whichever comes first. Each hop is first relaxed halfway along, in up to 5 of the roomiest ways past the atoms in between. Only hops that may bear on a barrier, and a few more, get a band, by one of those ways. Another way gets one only if its middle lies below that band's top, so a lower way can be missed. A band starts with 5 to 9 images between its ends, and has springs of 1 eV/Å² and the improved tangent. FIRE moves it to 0.3 eV/Å or for 25 steps, and then, with its top image climbing and looser limits for the others, to 0.04 eV/Å or for 80 steps. A band that passes a resting place is split there. A top image that hasn't settled is then moved on its own, by BFGS. A hop is given up if its ends relax to other places, if over 0.12 eV/Å is left on its top image, or if an atom jumps over 2.2 Å between images. In a larger cell BFGS relaxes each form and saddle to 0.01 eV/Å or for 110 steps, with a saddle kept from moving along its unstable mode, or along its band if none is found. It counts as lost there if its fastest atom's distance to one of its 4 nearest neighbours changes by over 0.3 Å. Any band still running 120 minutes into the search is stopped, and so is any relaxation at 180 minutes.", "Fixed settings of the denser bands in PET-OMat: up to 12 hops that still have no saddle, and may decide the easiest path or the barrier that was asked for, get such bands from two starts, and keep the lower. Those have 7 to 35 images between their ends, whatever number the run has set, and springs of 5 eV/Å². FIRE moves them whole for up to 250 steps, and only then do their top images climb, by BFGS. They are given up 220 minutes into the search, and in this potential the search's other two limits on time are 180 minutes longer than usual.", "Fixed settings of DFT's correction of a hop: it takes up to 10 quasi-Newton steps, which start from the potential's force constants and move no atom over 0.2 Å. They end once the next is predicted to change the energy by under 0.02 eV, or 0.06 after the last that is allowed, and that change is added. A saddle whose first forces reach 0.15 eV/Å (rms) is also tested by a step off it, if any step is left.", "The values leave out spin–orbit coupling.", "The remaining notes are on the crystal's structure and ground state.", "A real form can lie above another if it is made at high pressure or temperature. DFT can also misrank two forms, as r²SCAN puts rutile above anatase, and hcp Co above bcc.", "In a wide-gap oxide of Ti, V, Nb, Ta, Mo or W, the gap in r²SCAN is typically 0 to 15% below the measured edge of absorption, by our tests.", "r²SCAN can choose the wrong magnetic order, or give one to a crystal that really has none."], "caution": "Some of these results are doubtful; see the notes after them.", "structure": {"cell": {"a": 5.286, "b": 9.15, "c": 10.015}, "sites": [["Gd", "4a", 0.0218, 0.1037, 0.4648], ["Gd", "4a", 0.0342, 0.2194, 0.8711], ["W", "4a", 0.0405, 0.4954, 0.3482], ["O", "4a", 0.077, 0.8464, 0.0288], ["O", "4a", 0.1731, 0.9519, 0.2924], ["O", "4a", 0.1872, 0.6364, 0.8201], ["O", "4a", 0.1897, 0.6383, 0.2379], ["O", "4a", 0.226, 0.112, 0.0668], ["O", "4a", 0.2495, 0.5897, 0.492]], "relaxed_in": "r²SCAN", "starting_structure": "a calculated one from the Materials Project"}, "values": {"barrier_in_all_three_directions_eV": 2.66, "hops_calculated_in_DFT": [{"between": "Gd2 and Gd2", "length_Å": 5.19, "saddle_above_the_lowest_form_eV": 2.66}, {"between": "Gd1 and Gd2", "length_Å": 3.89, "saddle_above_the_lowest_form_eV": 2.74}, {"between": "Gd1 and Gd2", "length_Å": 3.89, "saddle_above_the_lowest_form_eV": 2.77}, {"between": "Gd1 and Gd2", "length_Å": 4.27, "saddle_above_the_lowest_form_eV": 2.97}], "neighbours_of_the_moving_ion": {"at_the_limiting_saddle": "6 O at 2.17 to 2.43 Å, 1 more O at 3.04 Å and 3 W at 3.18 to 3.41 Å", "nearest_other_atom_there": "Gd at 3.36 Å", "nearest_O_there_had_they_not_moved": "1.90 to 2.89 Å", "nearest_O_when_it_is_on_its_lattice_site": "7 at 2.33 to 2.41 Å"}, "size_correction_in_the_barrier_eV": -0.24, "by_the_learned_potential_alone": {"barrier_in_all_three_directions_eV": 2.8, "energies_along_the_limiting_hop_without_size_correction_eV": [0.35, 0.67, 1.7, 2.29, 2.61, 2.93, 3.04, 2.71, 2.06, 0.72, 0.36], "limiting_hop_bows_by_Å": 0.6}}, "ground_state": {"method": "r²SCAN", "program": "dft", "energy_above_hull_meV_per_atom": 8, "magnetic_order": "antiferromagnetic", "kind_of_order_is_decided_in_this_method": false}, "notes_on_the_results": {"notes": ["The supercell has 72 atoms and repeats every 10.6 Å, with the crystal's lattice held. The vacancy is made by removing Gd³⁺, against a uniform background charge, so no polaron goes with it. A real vacancy may take a lower charge than that.", "As the potential relaxes it, without DFT, the vacancy is lowest at Gd1. It is 0.40 eV higher at Gd2.", "The path also needs 2 other kinds of hop, with lower saddles, which this calculation left to the potential.", "The supercell's net moment is 7.0 μB with the vacancy at rest, and 7.0 at the saddle, where the moving Gd has 6.8. Each was started from one pattern of spins, and other states of the spins or orbitals, which weren't searched, could shift the barrier. Hops that differ only in the spins of their two sites count as one, so another of them may be lower.", "On the potential's vacancy and saddle, r²SCAN found forces of 0.22 eV/Å (rms). Relaxing them in r²SCAN moved atoms by up to 0.10 Å. That took 1 step for the vacancy and 1 step for the saddle.", "Of 15 candidate hops, the potential has a finished band for 9. The search dropped 2 of the 15 beforehand, for lying over about 5 eV halfway or for sliding to another resting place. With no correction for the cell's size, it has the limiting hop's top at 3.04 eV. The lowest hops that this calculation left to the potential are one from Gd1 to Gd2, of 4.61 Å, with its top at 1.79 eV; one from Gd1 to Gd1, of 3.83 Å, at 1.79 eV; one from Gd1 to Gd2, of 4.21 Å, at 2.04 eV. Those with no finished band include one from Gd1 to Gd1, of 5.29 Å along a, whose roughly relaxed middle lies at 3.54 eV.", "No barrier is given for the easiest path, since DFT didn't settle the saddle in 10 steps from the learned potential's structure.", "For such a defect a potential can be much farther from DFT than for a simple ion in a salt. To the potential this lattice is squeezed, with a mean pressure of 4.8 GPa, which can shift its own values. PET-OMat learned the oxides and fluorides of W with a Hubbard U. PET-OMat takes no spins as input, and learned mostly from parallel ones.", "In the supercell the potential has 1.79 eV for the saddle that limits its own easiest path, and on the same structures, with no atom moved, a second potential, MACE-MPA-0, has 1.62 eV.", "The remaining notes are on the crystal's structure and ground state.", "The crystal lies 8 meV per atom above another structure of this formula, one built by analogy with a form of Sm₂WO₆, in space group P2/c.", "The magnetic order is undecided, since the lowest states are too close to rank with confidence."]}, "run_times": {"this_property": ["The learned potential PET-OMat, relaxations and nudged elastic bands for a vacancy's hops, then single points of the smaller cell in MACE-MPA-0 (71 atoms, at least 9 paths, minima and saddles relaxed again with 287 atoms): 24 min on 16 vCPUs (AMD EPYC).", "The learned potential PET-OMat, finite-difference Hessian to precondition DFT's steps, 5 runs (71 atoms): 34 to 67 s each on 4 vCPUs, summing to 4.4 min.", "r²SCAN single point (71 atoms, 1 k-point, spin-polarised, charged cell): 99 s on 4 vCPUs (AMD EPYC).", "r²SCAN single point, 13 runs (71 atoms, 1 k-point, spin-polarised, charged cell): 45 to 65 s each on 4 vCPUs (AMD EPYC), summing to 11 min.", "Together these used 7.5 vCPU-hours."]}}